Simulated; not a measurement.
{"formula": "Ti2Co2Ga", "space_group": "Immm", "property": "optical response and colour of a metal", "method": {"name": "r²SCAN", "program": "dft", "known_error": "In our tests on 21 metals, its reflectance near 633 nm missed the measured one by 4 percentage points in the median, but by 19 to 28 in copper, TiN and AuAl₂, and in an earlier test by 38 in VN."}, "notes": ["The spectrum is that of independent particles, without local fields or spin–orbit coupling. The free electrons' damping isn't calculated, but taken as 0.1 eV. The transitions between bands are smeared by 0.1 eV, and their lifetimes, which would smooth peaks and dips, are left out.", "A reflectance is a flat surface's at normal incidence, and the colour is that of its mirror reflection in daylight. They and ε are means over polarisations. The film is free-standing and has that mean ε, and the sunlight is AM1.5G. The sphere is far smaller than the wavelength, and a value for a range is a mean over photon energy.", "The lowest plasmon is taken as the first energy at which ε₁ rises through zero with an ε₂ under 2, or under 5 if that zero is sharp. The strongest peak of energy loss can lie far higher. Over 8 eV ε₁ often grazes zero, so the plasmon can be many eV wide, and another zero could have counted. Its energy hasn't been tested against measurement.", "The remaining notes are on the crystal's structure and ground state.", "r²SCAN puts the magnetic metals Cr, Fe and Co too low in energy beside many of their compounds, so one that has been made can seem unstable, most of all where that element is among its competing phases."], "values": {"unscreened_plasma_energy_of_free_electrons_eV": 3.45, "least_unscreened_plasma_energy_over_polarisations_eV": 2.68, "polarisation_of_plasmon_and_onset": "along a", "lowest_plasmon_eV": 15.62, "interband_onset_eV": null, "reflectance_percent": {"450 nm": 57, "550 nm": 58, "633 nm": 57, "650 nm": 57}, "permittivity_at_633_nm": {"ε1": 8.6, "ε2": 31}, "interband_ε2": {"0.5 eV": 47, "0.75 eV": 41, "1 eV": 33, "1.25 eV": 27, "1.5 eV": 23, "2 eV": 31, "3 eV": 20, "5 eV": 9.0}, "colour_CIELAB": {"L*": 81, "a*": -1, "b*": 1, "C*": 1}, "sunlight_absorbed_by_an_opaque_piece_percent": 43, "daylight_through_a_10_nm_film_percent": 15, "width_of_hyperbolic_range_eV": 0.0, "absorption_of_a_small_sphere_in_water_um2_per_um3": {"400 to 700 nm": 10, "700 to 1350 nm": 4.2}, "mean_interband_ε2_from_800_to_2500_nm": 33}, "structure": {"cell": {"a": 4.028, "b": 4.977, "c": 6.732}, "sites": [["Ti", "4i", 0, 0, 0.2964], ["Co", "4g", 0, 0.2692, 0], ["Ga", "2b", 0, 0.5, 0.5]], "relaxed_in": "r²SCAN", "starting_structure": "a calculated one from the Alexandria database"}, "ground_state": {"method": "r²SCAN", "program": "dft", "energy_above_hull_meV_per_atom": 147, "magnetic_order": "none"}, "notes_on_the_results": {"notes": ["The free electrons' plasma energy is 3.45 eV (4.1 along a, 2.7 along b and 3.5 along c). The plasmon is given for light polarised along a, where the crystal conducts best. That polarisation's ε₁ first rises through zero at 1.14 eV, but with an ε₂ of 21 that is too damped to count as a plasmon. The lowest zero that is sharp, or has little loss, is the plasmon at 15.62 eV.", "Up to 8 eV, the mean ε₂ of the transitions between bands has a local peak of 31 at 2.0 eV. For light polarised along a, the ε₂ of the transitions between bands is already over 1 at 0.3 eV, the lowest energy that is looked at, so no onset is given. A clear window, in which it stays under 1 just above the plasmon, is looked for only where the plasmon lies under 5 eV.", "At 633 nm, depending on the polarisation, it reflects 54% along a, 59% along b and 58% along c, a contrast of 6 points by the unrounded values.", "The absorption of a small sphere of it in water has no strong, clear peak between 0.5 and 5 eV, but rises to 56 μm² per μm³ by 5 eV. The sphere's plasmon needs ε₁ near −3.5 and a small ε₂.", "From 0.35 eV to 1.36 eV, ε₁ is negative for one polarisation and positive for another, and that is the widest of several such stretches. But to count as hyperbolic it has to be larger in size than ε₂ in both, and no such range is 0.05 eV wide. Within that stretch it comes nearest at 0.64 eV, where ε is −13 + 34i along a, 12 + 32i along b and 7.7 + 63i along c."]}, "run_times": {"this_property": ["r²SCAN single point with independent-particle optics (5 atoms, 1,008 k-points, 252-point k-mesh for the optics, 78 bands, k·p interpolation between the k-points): 70 s on 4 vCPUs (AMD EPYC)."]}}